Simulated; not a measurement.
{"formula": "Ni6IrZn5", "space_group": "Immm", "property": "Mössbauer parameters", "of": {"nucleus": "193Ir"}, "method": {"name": "r²SCAN", "program": "dft", "known_error": "These runs use's own PAW data, which differ from the ground state's."}, "notes": ["Spin–orbit coupling is left out, which can move the gradients at and beside Ir. In our tests it moved some heavy elements' by next to nothing, and Bi's in Bi₂Se₃ by over half."], "structure": {"cell": {"a": 3.757, "b": 6.767, "c": 11.102}, "sites": [["Ni", "4g", 0, 0.2583, 0], ["Ni", "8l", 0, 0.2429, 0.3329], ["Ir", "2b", 0, 0.5, 0.5], ["Zn", "2c", 0.5, 0.5, 0], ["Zn", "4i", 0, 0, 0.1624], ["Zn", "4j", 0.5, 0, 0.3306]], "relaxed_in": "r²SCAN", "starting_structure": "a calculated one from the Alexandria database"}, "values": {"sites": {"Ir": {"isomer_shift_mm_per_s": 0.5, "quadrupole_splitting_mm_per_s": -0.84, "Vzz_1e21_V_per_m2": -5.0, "asymmetry": 0.72, "Vzz_axis": "along b"}}}, "ground_state": {"method": "r²SCAN", "program": "dft", "energy_above_hull_meV_per_atom": 40, "magnetic_order": "none"}, "notes_on_the_results": {"notes": ["The parameters are for atoms at rest. Velocities are for the γ ray of 73 keV. The splitting has the sign of eQVzz, for the ground level's tabulated quadrupole moment Q of +751 mb (Stone, IAEA, INDC(NDS)-0833, 2021).", "By Löwdin's projections in the DFT code, Ir's d orbitals hold 8.30 electrons, and dxy + dx²−y² − (dxz + dyz)/2 − dz² is +0.08, with z along the axis of Vzz. These counts move charge from anions to cations, so they compare only between sites with like neighbours, and to about 0.03 electron. A positive imbalance makes Vzz more positive, but uneven p orbitals, which aren't counted, often outweigh it.", "The isomer shift is against Ir metal, from the density at the nucleus by a straight line that is fitted to the measured shifts of 7 sites. So few sites make the known error itself unsure, and five of them are complex ions, which we calculated in salts of our own choice."]}, "run_times": {"this_property": ["r²SCAN single point with electric field gradients (12 atoms, 1,296 k-points): 2.7 min on 4 vCPUs (Intel Xeon).", "r²SCAN single point with electric field gradients on a coarser k-mesh as a check (12 atoms, 675 k-points): 52 s on 4 vCPUs (Intel Xeon).", "r²SCAN single point (12 atoms, 800 k-points): 1.8 min on 16 vCPUs (AMD EPYC).", "Together these used 43 vCPU-minutes."]}}